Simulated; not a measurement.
{"formula": "C30H20Co2N6O8", "space_group": "P-1", "property": "effective masses", "method": {"name": "r²SCAN+rVV10 without spin–orbit coupling or phonons, as the bare bands' conductivity masses, averaged over each edge's carriers at 300 K", "program": "The DFT code and BoltzTraP2 26.3.1"}, "notes": ["A carrier's mass is the harmonic mean over directions.", "The distance to the next band is the least at one k-point, among the states within 0.1 eV of the edge.", "The moments are held in their order, which a real crystal may have lost at 300 K. Another order, even of nearly the same energy, can halve or double a heavy mass.", "Values are capped at 50 mₑ. A heavier mass is only rough, and the interpolation's noise can make it far too light.", "Coordinates of k are in the reciprocal axes of the conventional cell.", "The remaining notes are on the crystal's structure and ground state.", "Without a U, the gap in r²SCAN+rVV10 of a compound with moments on an open d shell can be several times too narrow.", "r²SCAN+rVV10 can choose the wrong magnetic order, or give one to a crystal that really has none."], "caution": "Some of these results are doubtful; see the notes after them.", "values": {"electron_mass_mₑ": 24, "electron_masses_by_direction_mₑ": {"at 11° from b": 11, "at 6° from c": "over 50", "at 6° from the normal to the bc plane": "over 50"}, "electron_mass_within_layers_mₑ": 19, "electron_density_of_states_mass_mₑ": 14, "effective_density_of_conduction_states_at_300_K_per_cm3": 1.3e+21, "conduction_bottom_at": "near k = (−0.34, 0.48, 0.21)", "distance_to_the_next_conduction_band_of_its_spin_eV": 0.01, "hole_mass_mₑ": "over 50", "hole_masses_by_direction_mₑ": {"at 16° from a": "over 50", "at 20° from the normal to the ac plane": "over 50", "at 6° from the normal to the ab plane": "over 50"}, "hole_mass_within_layers_mₑ": "over 50", "hole_density_of_states_mass_mₑ": 20, "effective_density_of_valence_states_at_300_K_per_cm3": 2.2e+21, "valence_top_at": "zone-boundary point k = (0.5, 0, −0.5)", "distance_to_the_next_valence_band_of_its_spin_eV": 0.13}, "structure": {"cell": {"a": 8.927, "b": 8.988, "c": 9.386, "alpha": 100.98, "beta": 109.62, "gamma": 107.91}, "sites": [["Co", "2i", 0.1703, 0.3242, 0.04], ["C", "2i", 0.0621, 0.0125, 0.0859], ["C", "2i", 0.102, 0.5733, 0.8846], ["C", "2i", 0.1757, 0.0257, 0.6856], ["C", "2i", 0.204, 0.9244, 0.5755], ["C", "2i", 0.2286, 0.7432, 0.9028], ["C", "2i", 0.2642, 0.3719, 0.522], ["C", "2i", 0.2937, 0.5015, 0.6491], ["C", "2i", 0.3177, 0.1256, 0.8314], ["C", "2i", 0.3692, 0.923, 0.6087], ["C", "2i", 0.3939, 0.3152, 0.5295], ["C", "2i", 0.4473, 0.603, 0.3386], ["C", "2i", 0.4545, 0.5734, 0.7811], ["C", "2i", 0.4816, 0.1194, 0.8647], ["C", "2i", 0.4887, 0.9803, 0.2464], ["C", "2i", 0.4937, 0.2975, 0.0702], ["O", "2i", 0.0516, 0.4438, 0.1462], ["O", "2i", 0.0516, 0.8849, 0.1255], ["O", "2i", 0.1611, 0.4644, 0.8944], ["O", "2i", 0.165, 0.1581, 0.172], ["N", "2i", 0.3304, 0.238, 0.961], ["N", "2i", 0.4099, 0.7723, 0.9817], ["N", "2i", 0.4164, 0.4761, 0.2171], ["H", "2i", 0.0492, 0.0278, 0.6621], ["H", "2i", 0.0982, 0.8449, 0.4603], ["H", "2i", 0.1417, 0.3151, 0.4165], ["H", "2i", 0.1926, 0.5446, 0.6451], ["H", "2i", 0.2001, 0.7587, 0.7852], ["H", "2i", 0.2062, 0.838, 0.9731], ["H", "2i", 0.3373, 0.6352, 0.3272], ["H", "2i", 0.3714, 0.213, 0.4317], ["H", "2i", 0.3617, 0.9814, 0.224], ["H", "2i", 0.3863, 0.8454, 0.5174]], "relaxed_in": "r²SCAN+rVV10", "starting_structure": "a measured one from the Crystallography Open Database"}, "ground_state": {"method": "r²SCAN+rVV10", "program": "dft", "energy_above_hull_meV_per_atom": 195, "magnetic_order": "antiferromagnetic"}, "notes_on_the_results": {"notes": ["The conduction band comes within 0.02 eV of its bottom at the zone-boundary point k = (0.5, −0.5, 0) too.", "Electrons, whose edge lies at a point near k = (−0.34, 0.48, 0.21): 11.4 mₑ at 11° from b, 54 at 6° from c and 57 at 6° from the normal to the bc plane, with a harmonic mean of 24.3. Within the layers the mass runs from 11.6 mₑ at 6° from b to 56 at 24° from a, with a harmonic mean of 19.3, or 18.9 with the heavier counted as 50. Their band comes within 0.02 eV of that edge at the zone-boundary point k = (0.5, −0.5, 0), where the gap counts as direct. Their density-of-states mass, with all bands and valleys, is 13.9 mₑ. At the edge's own wavevector, the next band of its spin lies 0.05 eV higher. Among the states within 0.1 eV of the edge, that vertical distance falls to about 0.01 eV.", "The valence band comes within 0.02 eV of its top at the zone-boundary point k = (0.5, −0.5, 0) too.", "Holes, whose edge lies at the zone-boundary point k = (0.5, 0, −0.5): 190 mₑ at 16° from a, 570 at 20° from the normal to the ac plane and 2000 at 6° from the normal to the ab plane, with a harmonic mean of 400. Within the layers the mass runs from 190 mₑ at 16° from a to 570 at 20° from [110], with a harmonic mean of 290. Their band comes within 0.02 eV of that edge at the zone-boundary point k = (0.5, −0.5, 0), where the gap counts as direct. Their density-of-states mass, with all bands and valleys, is 19.9 mₑ. At the edge's own wavevector, the next band of its spin lies 0.16 eV lower. Among the states within 0.1 eV of the edge, that vertical distance falls to about 0.13 eV.", "The gap of these bands, 1.61 eV, is well under HSE06's, 3.24, but HSE06 can overstate the gaps of such compounds, so either may be the nearer."], "on_the_method": {"known_error": "We have no test on magnets or on bands as narrow as its electrons' and holes', whose masses depend strongly on the functional, and whose real carriers often hop as small polarons."}}, "run_times": {"this_property": ["r²SCAN+rVV10 single point with band energies, 5 runs (66 atoms, 80 k-points, spin-polarised): from 3.1 min (bands at 1 k-point) to 7.3 min (bands at 320 k-points) on 16 vCPUs (AMD EPYC), summing to 26 min.", "BoltzTraP2, band interpolation and Boltzmann transport (66 atoms, 10 bands, 133 irreducible k-points): 3 s on 4 vCPUs (AMD EPYC).", "Together these used 7.1 vCPU-hours."]}}